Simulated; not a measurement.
{"formula": "Hf2Pt9Sb", "space_group": "P4/mmm", "property": "orbital make-up of the electronic states", "method": {"name": "r²SCAN, with Löwdin's projections of the states", "program": "our DFT code", "known_error": "In our tests on 61 crystals, our DFT code and VASP agreed within 0.05 eV on a centre and 1 point on a share nine times in ten, but another choice of orbitals often changes a share by 10 to 60% of itself, and typically moves a centre by 0.1 eV, or by 0.3 for an early metal's d and 0.7 for a metal's p."}, "notes": ["Our DFT code projects the states on free atoms' orbitals, made orthogonal by Löwdin's method, and our own script averages over energy, so counts and shares are approximate.", "A shell's centre is the mean energy of the middle 80% of its filled states, over all its element's atoms, and its marks are the means around their 10% and 90% points. Its count includes its share of the bonds, so a formally empty shell has one too.", "Energies are from the Fermi level, and states are counted down to −12 eV, or −17 for Hf 5d, Sb 5s and Sb 5p. A shell may have gaps between its marks, so its centre is a mean and needn't be a level. Weight in a distant band can pull a mark far out, and the centre too.", "Densities of states are of both spins, and are converged to about 5%, except beside narrow peaks and in dips. Those at the Fermi level are averaged over about 0.1 eV, so beside a steep edge they take in its tail.", "The rest of the states lies in shells that aren't named, such as most elements' outer s, or in no orbital, as between the atoms. Most metals' empty p shells aren't projected on, so their neighbours' counts and shares take in part of that weight.", "These states are calculated without spin–orbit coupling, which would split Hf 5d, Pt 5d and Sb 5p."], "structure": {"cell": {"a": 4.015, "c": 12.131}, "sites": [["Hf", "2g", 0, 0, 0.3353], ["Pt", "1c", 0.5, 0.5, 0], ["Pt", "2e", 0, 0.5, 0.5], ["Pt", "2h", 0.5, 0.5, 0.3354], ["Pt", "4i", 0, 0.5, 0.1735], ["Sb", "1a", 0, 0, 0]], "relaxed_in": "r²SCAN", "starting_structure": "a calculated one from the Alexandria database"}, "values": {"filled_shells": {"Hf 5d": {"electrons_per_atom": 2.9, "centre_eV": -4.41, "lower_mark_eV": -6.9, "upper_mark_eV": -1.8}, "Pt 5d": {"electrons_per_atom": 9.0, "centre_eV": -3.97, "lower_mark_eV": -6.3, "upper_mark_eV": -1.6}, "Sb 5s": {"electrons_per_atom": 1.7, "centre_eV": -10.67, "lower_mark_eV": -12.7, "upper_mark_eV": -2.7}, "Sb 5p": {"electrons_per_atom": 3.2, "centre_eV": -5.77, "lower_mark_eV": -8.2, "upper_mark_eV": -1.3}}, "states_at_the_fermi_level_per_eV_per_atom": 0.28, "mean_states_per_eV_per_atom_in_ranges_from_the_fermi_level": {"−1.5 to 0 eV": 0.45, "−0.3 to 0 eV": 0.2, "0 to 0.3 eV": 0.5, "0 to 1.5 eV": 0.53}, "shares_at_the_fermi_level_percent": {"Pt 5d": 57, "Sb 5p": 25, "Hf 5d": 9, "Sb 5s": 1, "the rest": 8}, "states_at_the_fermi_level_per_eV_per_atom_of_its_element": {"Hf 5d": 0.16, "Pt 5d": 0.21, "Sb 5s": 0.04, "Sb 5p": 0.85}}, "ground_state": {"method": "r²SCAN", "program": "our DFT code", "energy_above_hull_meV_per_atom": 45, "magnetic_order": "none"}, "notes_on_the_results": {"notes": ["Within 1.5 eV of the Fermi level the density of states, per eV and atom and averaged over about 0.1 eV, is highest (1.04) at +1.15 eV. Within 1.5 eV of the Fermi level it is lowest (0.19) at −0.20 eV."]}, "run_times": {"this_property": ["Our DFT code, r²SCAN single point with density of states (12 atoms, 243 k-points, 1,536-point k-mesh for the density of states): 41 s on 16 vCPUs (Intel Xeon)."]}}